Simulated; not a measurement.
{"formula": "Sr3Rh4Bi4", "space_group": "I-43m", "property": "magnetic ground state among collinear orders", "method": {"name": "r²SCAN+rVV10", "program": "dft", "known_error": "On metals with no moment on V to Ni or in an f shell in our tests, it told rightly whether a magnet has a net moment or is an antiferromagnet in 4 of 7, gave moments to 7 of 18 that have no magnetic order, and made weak magnets' moments several times too large. Its competing phases and elements may have used any of our builds. Put on one zero, their energies agreed within 0.13 meV per atom in nine of ten, but about one magnetic run in fifty ended in another state."}, "notes": ["The moments are spins alone, and a site's is that within a sphere whose radius is about 0.4 of its atom's shortest bond.", "The values with spin–orbit coupling rest on a further run, with no atom moved and the spins started along c. All the others leave it out.", "The polarisation is averaged over about 0.1 eV.", "The magnetic orders were compared without spin–orbit coupling, which is strong on Rh, and can change which is lowest.", "r²SCAN+rVV10 can give a metal moments that are too large, or that the real one lacks, and can choose the wrong order."], "caution": "Some of these results are doubtful; see the notes after them.", "values": {"magnetic_order": "ferromagnetic", "kind_of_order_is_decided_in_this_method": true, "net_moment_μB_per_formula_unit": 1.96, "magnetisation_T": 0.081, "site_moments_μB": {"Rh": 0.39}, "spin_polarisation_at_fermi_level_percent": 80, "with_spin_orbit": {"sizes_of_spin_moments_μB": {"Rh": 0.34}, "net_spin_moment_μB_per_formula_unit": 1.68}, "without_it_on_the_same_k_points": {"sizes_of_spin_moments_μB": {"Rh": 0.39}, "net_spin_moment_μB_per_formula_unit": 1.93}, "list_of_orders": [{"order": "parallel spins", "energy_meV_per_magnetic_atom": 0}, {"order": "spins opposed in half of the Rh–Rh pairs at 5.05 Å", "energy_meV_per_magnetic_atom": 16.4}, {"order": "spins opposed in all of the Rh–Rh pairs at 5.05 Å (0.3 μB on Rh)", "energy_meV_per_magnetic_atom": 24}, {"order": "no moments", "energy_meV_per_magnetic_atom": 31}]}, "structure": {"cell": {"a": 8.274}, "sites": [["Sr", "6b", 0, 0.5, 0.5], ["Rh", "8c", 0.1262, 0.1262, 0.1262], ["Bi", "8c", 0.3089, 0.3089, 0.3089]], "relaxed_in": "r²SCAN+rVV10", "starting_structure": "a calculated one from the Alexandria database"}, "ground_state": {"method": "r²SCAN+rVV10", "program": "dft", "energy_above_hull_meV_per_atom": 99}, "notes_on_the_results": {"notes": ["By their coarse meshes of k-points, the list's energies can be several meV off.", "This is the lowest state found from six collinear starts. The list's distances and energies, per Rh, are from rougher runs with fewer k-points, on the structure relaxed from parallel spins. With the full k-points, and relaxed only where that promised a gain, the best other state lies 16.3 meV per Rh higher.", "The minority spin has a gap of 0.11 eV, with the Fermi level within 0.05 eV of its upper edge.", "Spin–orbit coupling takes the ground state's density of states at the Fermi level from 0.42 to 0.57 per eV per atom."]}}